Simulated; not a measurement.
{"formula": "Sr2PdSn2O8", "space_group": "C2/m", "property": "dielectric response", "method": {"name": "r²SCAN perturbation theory, at 0 K", "program": "dft", "known_error": "In our tests against measurements, in r²SCAN, electronic permittivities under 5, in transition metals' compounds, were typically 10% off (4 crystals), and static ones under 20 were 4% off (85, mostly measured at room temperature)."}, "notes": ["The indices and the reflectance, at normal incidence, hold well below the gap and above the vibrations, and the polarisability is by Clausius and Mossotti's relation. A single permittivity is a mean over directions, and the single index and the reflectance follow from the mean electronic permittivity. The principal indices are listed lowest first, and the birefringence is their spread.", "Tensors have x along a and y in the plane of a and b, and a Born tensor is that of the atom at its site's listed position, with a row for each direction of the field. An element's sites are numbered in the structure's order.", "The listed frequencies are harmonic, at Γ and transverse, with each degenerate set given once. Stability away from Γ wasn't calculated.", "The values leave out spin–orbit coupling.", "The remaining notes are on the crystal's structure and ground state.", "The gap of an oxide of Zn, Cd, In or tetravalent Sn in r²SCAN is often half the real one."], "values": {"static_permittivity": 9.56, "electronic_permittivity": 4.17, "ionic_permittivity": 5.38, "refractive_index": 2.04, "principal_refractive_indices": [1.851, 2.067, 2.194], "birefringence": 0.343, "reflectance_below_the_gap": 0.117, "electronic_polarisability_Å3_per_formula_unit": 23.1, "static_permittivity_tensor": [[8.44, 0, -1.18], [0, 9.52, 0], [-1.18, 0, 10.7]], "electronic_permittivity_tensor": [[3.64, 0, -0.5], [0, 4.27, 0], [-0.5, 0, 4.6]], "born_charges_e": [{"site": "Sr", "mean": 2.64, "tensor": [[3.18, 0, 0.31], [0, 2.34, 0], [0.27, 0, 2.39]]}, {"site": "Pd", "mean": 2.52, "tensor": [[2.19, 0, -1.0], [0, 2.39, 0], [-1.07, 0, 2.98]]}, {"site": "Sn", "mean": 3.71, "tensor": [[2.26, 0, -0.76], [0, 4.64, 0], [-0.5, 0, 4.23]]}, {"site": "O1", "mean": -1.82, "tensor": [[-1.15, 0, 0.15], [0, -1.5, 0], [-0.02, 0, -2.83]]}, {"site": "O2", "mean": -2.09, "tensor": [[-1.87, 0, 0.53], [0, -2.76, 0], [0.19, 0, -1.65]]}, {"site": "O3", "mean": -1.85, "tensor": [[-1.76, -0.65, 0.13], [-0.71, -1.96, 0.23], [0.3, 0.26, -1.82]]}], "infrared_active_frequencies_cm-1": [124, 141, 168, 175, 211, 269, 293, 324, 379, 406, 410, 463, 510, 530, 556, 570, 580, 589], "permittivity_that_each_adds": [0.05, 0.49, 0.2, 1.01, 0.68, 0.0, 0.83, 0.02, 0.01, 0.26, 0.07, 0.82, 0.23, 0.3, 0.09, 0.19, 0.0, 0.11], "other_optical_frequencies_cm-1": [111, 136, 141, 156, 192, 227, 243, 283, 332, 358, 421, 475, 541, 549, 550, 560, 593, 609], "highest_polar_longitudinal_frequency_cm-1": 658}, "structure": {"cell": {"a": 11.816, "b": 6.421, "c": 5.283, "beta": 109.82}, "sites": [["Sr", "4i", 0.2807, 0, 0.8412], ["Pd", "2a", 0, 0, 0], ["Sn", "4h", 0, 0.2597, 0.5], ["O", "4i", 0.0944, 0, 0.3967], ["O", "4i", 0.3891, 0, 0.5224], ["O", "8j", 0.1002, 0.2134, 0.8951]], "relaxed_in": "r²SCAN", "starting_structure": "a guess, made by putting other elements into another crystal's structure, and relaxing or resizing it with learned potentials"}, "ground_state": {"method": "r²SCAN", "program": "dft", "energy_above_hull_meV_per_atom": 0, "magnetic_order": "none"}, "notes_on_the_results": {"notes": ["Of the 5.38 that the ions add to the mean permittivity, 1.01 comes from the vibration at 175 cm⁻¹ (kinetic energy 46% Sr, 38% Pd and 16% O), 0.83 from that at 293 cm⁻¹ (47% O, 35% Sn and 15% Pd) and 0.82 from that at 463 cm⁻¹ (84% O). The lowest vibration that adds 0.1 or more is at 141 cm⁻¹ (69% Sr and 14% Sn), and adds 0.49. The polar vibrations' mean frequency, weighted by what each adds and taken over inverse squares, is 232 cm⁻¹.", "The lowest optical vibration's kinetic energy is 53% Sn and 38% Sr, and the highest one's 98% O.", "The structure's symmetry forbids piezoelectricity."]}, "run_times": {"this_property": ["r²SCAN DFPT Γ-point phonons, permittivity and Born charges with their ground state (13 atoms, 105 k-points, further k-points of its own for the field's response): 31 s on 16 vCPUs (AMD EPYC)."]}}